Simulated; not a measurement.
{"what": "The passage of one Zr atom through monolayer 1H-TaS₂ with one S vacancy in the upper face.", "series": ["Metals through monolayer 1H-TaS₂ with one S vacancy in the upper face (the metal changes)", "Zr through openings in monolayer 1H-TaS₂ (the opening changes)", "Zr through sheets with one chalcogen vacancy in the upper face (the sheet changes)"], "method": "Plane-wave PAW DFT in our DFT code, with a smooth cutoff about 330 eV, Gaussian smearing of 0.1 eV, a dipole correction and a search for lower electronic states at each minimum and top. Structures, and every value that names no other method, are from rev-vdW-DF2 on a shifted 2×2 k-mesh, at its own lattice constant. The values of r²SCAN+rVV10, RPBE are single points at those structures, and not their own minima or saddles. RPBE has no dispersion. In our tests r²SCAN+rVV10 made cells of this sheet magnetic with no guest, which is probably false and makes that method's values noisy. Each value under energies includes the change that rev-vdW-DF2 gave on a shifted 4×4 k-mesh. The periodic cell is neutral, with one guest, and the sheet free-standing, with no substrate, metal film or field. Energies are static, with no zero-point or thermal terms, and with collinear spin and no spin–orbit coupling.", "search": "The learned potential PET-MAD-S 1.6 proposed the structures: it dropped the atom on up to ten spots of each face (or of one, where they're alike) and put it at 16 random places in the sheet, all within 2.5 Å of the defect's middle, and relaxed 14 ways through, of which 3 had their minima relaxed in DFT. The minima and tops given here were then relaxed in rev-vdW-DF2, with every atom free and the cell fixed, the tops by a climbing elastic band. The atom was also dropped into the widest channel in rev-vdW-DF2 itself. The path is the lowest over all those hops, which may be joined through copies by symmetry. Hops that looked far lower than the highest weren't climbed. No path was tried on which the atom stays behind in place of one of the sheet's, so a lower route may exist.", "lab_check": "The barriers are unchecked, as we found no measured one for a metal's passage through a known opening. Against related measurements, mostly on supported sheets or bulk crystals, r²SCAN+rVV10 missed two of our marks. Taking a top under the free atom's energy plus 0.3 eV as passable, it gave 4 of 5 reported outcomes (3 of them inferred with DFT's help), but not the only one that was blocked, Au at bilayer silica. For K on graphene it gave a binding 46% (0.46 eV) stronger, and a height just over 7% lower, than those on graphite, against marks of 25% and 7%. It met our marks on 6 bond lengths in graphene's holes (1.2% off on average; 4 are EXAFS fits of N-doped carbon powders) and on adatoms' sites and magnetism (5 of 6 right, but not Co's site).", "known_errors": "The search can miss a lower path or minimum. A second one, with other random starts and twice the effort, moved 5 of 58 random cases' barriers by over 0.1 eV: one down by 0.4 eV (53%), and four up by 8 to 14%. Another learned potential led DFT to a barrier over 0.1 eV lower in 2 of 27 (by 4 to 5%), and to such a deeper minimum in 1 of 28 (by 7% of its binding). Cells about twice as large moved 10 barriers by 0.05 eV on average (1.5% of their mean, but 45% of the smallest), and their binding energies by up to 7%, though the cases that depend most on the k-mesh weren't among them. In 4 cases VASP, on the same structures, differed by up to 0.02 eV in the barrier (at most 8%) and up to 0.13 eV in the binding energy (29% of that one).", "definitions": "A minimum counts if the guest has pulled none of the sheet's atoms from its place and lies within 3.3 Å of the defect's axis, or else only where no other was found. A landing is the lowest such one that an atom dropped from that side relaxed into, which can lie within the sheet, or at which the proposed paths stopped at over 2.1 Å from the middle on that side, if the way from there has the same top. A barrier is the path's top over that landing, so it leaves out the energy to get away again afterwards. The binding energy is the free atom's and the empty sheet's, less that of the deepest minimum that counts, which needn't lie on the path. A height is over the sheet's middle plane, as that lies about the atom. The solid metal is hcp Zr.", "empty_sheet": {"cell": "Ta16S31", "unstrained_lattice_constant_A": 3.325, "faces_are_alike": false, "widest_straight_channel_radius_to_the_nuclei_A": 1.9, "cell_moment_muB": {"rev-vdW-DF2": 0.0, "r²SCAN+rVV10": 0.07, "RPBE": 0.0}, "work_function_of_the_upper_face_eV": 5.92, "about": "This is the lowest form that was found from starts near the plain cut. One whose atoms have hopped to other sites could be lower.", "largest_move_as_the_opening_relaxed_A": 0.66}, "free_atom_moment_muB": {"rev-vdW-DF2": 2.0, "r²SCAN+rVV10": 4.0, "RPBE": 2.0}, "energies": {"barrier_from_above_eV": {"rev-vdW-DF2": 2.31, "r²SCAN+rVV10": 2.22, "RPBE": 2.08}, "barrier_from_below_eV": {"rev-vdW-DF2": 2.16, "r²SCAN+rVV10": 2.11, "RPBE": 1.92}, "binding_energy_eV": {"rev-vdW-DF2": 6.82, "r²SCAN+rVV10": 6.34, "RPBE": 6.05}, "top_over_the_free_atom_eV": {"rev-vdW-DF2": -4.51, "r²SCAN+rVV10": -4.12, "RPBE": -3.96}, "deepest_minimum_over_the_solid_metal_eV": {"rev-vdW-DF2": -0.47}, "top_over_the_solid_metal_eV": {"rev-vdW-DF2": 1.85}, "deepest_minimum_over_an_adatom_on_the_perfect_sheet_eV": {"rev-vdW-DF2": 0.65, "r²SCAN+rVV10": 0.45, "RPBE": 0.5}, "top_over_an_adatom_on_the_perfect_sheet_eV": {"rev-vdW-DF2": 2.97, "r²SCAN+rVV10": 2.67, "RPBE": 2.58}}, "agreement": {"barrier_from_above": "The 3 functionals span 0.23 eV (10% of rev-vdW-DF2's value), and agree on the sign.", "binding_energy": "The 3 functionals span 0.77 eV (11% of rev-vdW-DF2's value), and agree on the sign.", "top_over_the_free_atom": "The 3 functionals span 0.55 eV (12% of rev-vdW-DF2's value), and agree on the sign."}, "rates": {"about": "log₁₀ of the passages a second of an atom at the upper landing, by Arrhenius's law with an assumed, and not calculated, attempt frequency of 10¹³ per second. It leaves out getting away on the far side, and the atom's leaving by easier ways.", "at_100_C": {"rev-vdW-DF2": -18.2, "r²SCAN+rVV10": -17.0, "RPBE": -15.1, "spread_in_decades": 3.1}, "at_400_C": {"rev-vdW-DF2": -4.3, "r²SCAN+rVV10": -3.6, "RPBE": -2.6, "spread_in_decades": 1.7}}, "landing_from_above": {"height_A": 2.23, "nearest_neighbours_A": {"S": [2.43, 2.44], "Ta": [2.84, 2.84, 3.37]}, "guest_hirshfeld_moment_muB": 0.0, "guest_bader_charge_e": 1.16, "largest_move_of_a_sheet_atom_A": 0.84, "cell_moment_muB": {"rev-vdW-DF2": 0.0, "r²SCAN+rVV10": 1.34, "RPBE": 0.0}, "work_function_of_the_upper_face_eV": 5.27}, "landing_from_below": {"height_A": -2.54, "nearest_neighbours_A": {"S": [2.32, 2.37, 2.37], "Ta": [3.12, 3.13, 3.23]}, "guest_hirshfeld_moment_muB": 0.0, "guest_bader_charge_e": 1.58, "largest_move_of_a_sheet_atom_A": 0.66, "cell_moment_muB": {"rev-vdW-DF2": 0.0, "r²SCAN+rVV10": 2.26, "RPBE": 1.01}, "work_function_of_the_upper_face_eV": 5.96}, "top_of_the_path": {"height_A": 1.44, "nearest_neighbours_A": {"S": [2.48, 2.52, 2.54, 2.55], "Ta": [2.83, 3.27, 3.36]}, "guest_hirshfeld_moment_muB": 0.0, "guest_bader_charge_e": 1.74, "sheet_bonds_opened": ["S–Ta from 2.38 to 4.40 Å", "S–Ta from 2.42 to 3.96 Å", "S–Ta from 2.51 to 5.09 Å", "S–Ta from 2.48 to 4.76 Å"], "sheet_bonds_made": ["S–Ta from 3.92 to 2.43 Å"], "largest_move_of_a_sheet_atom_A": 2.54, "cell_moment_muB": {"rev-vdW-DF2": 0.0, "r²SCAN+rVV10": 0.75, "RPBE": 0.0}, "work_function_of_the_upper_face_eV": 5.34, "energy_of_bending_the_sheet_alone_eV": 4.19}, "path": {"about": "From above to below, in rev-vdW-DF2, without the finer mesh. Energies count from the landing from above, and the images' include the smearing's entropy.", "steps": [{"minimum_eV": 0.0, "height_A": 2.23, "nearest_neighbours_A": {"S": [2.43, 2.44], "Ta": [2.84, 2.84, 3.37]}}, {"hop": "climbed", "top_eV": 2.37, "images_height_A": [2.23, 2.22, 2.16, 1.6, 1.75, 2.18, 1.44, 0.48, 0.09], "images_eV": [0.01, 0.03, 0.24, 0.34, 1.06, 1.84, 2.37, 2.16, 1.9], "images_cell_moment_muB": [0, 0, 0, 0, 0, 0, 0, 0, 0]}, {"minimum_eV": 1.89, "height_A": 0.09, "nearest_neighbours_A": {"S": [2.52, 2.52, 2.54, 2.55, 2.71], "Ta": [2.82, 3.23, 3.29, 3.47]}}, {"hop": "climbed", "top_eV": 2.09, "images_height_A": [0.09, 0.13, -0.28, -0.74, -1.17], "images_eV": [1.9, 2.0, 2.1, 1.87, 1.75], "images_cell_moment_muB": [0, 0, 0, 0, 0]}, {"minimum_eV": 1.73, "height_A": -1.17, "nearest_neighbours_A": {"S": [2.36, 2.38, 2.45, 2.55], "Ta": [2.95, 3.08, 3.26, 3.48]}}, {"hop": "climbed", "top_eV": 1.83, "images_height_A": [-1.17, -1.25, -1.32, -1.24, -1.23, -1.17, -1.14, -1.22], "images_eV": [1.75, 1.79, 1.84, 1.74, 1.49, 1.21, 1.12, 1.11], "images_cell_moment_muB": [0, 0, 0, 0, 0, 0, 0, 0]}, {"minimum_eV": 1.09, "height_A": -1.22, "nearest_neighbours_A": {"S": [2.38, 2.57, 2.59, 2.68, 2.83], "Ta": [3.01, 3.02, 3.15, 3.5]}}, {"hop": "climbed", "top_eV": 1.48, "images_height_A": [-1.22, -1.69, -1.77, -1.79, -1.83], "images_eV": [1.11, 1.49, 1.17, 0.33, 0.22], "images_cell_moment_muB": [0, 0, 0, 0, 0]}, {"minimum_eV": 0.21, "height_A": -1.83, "nearest_neighbours_A": {"S": [2.5, 2.51, 2.63], "Ta": [2.86, 2.87, 3.46, 3.65]}}, {"hop": "climbed", "top_eV": 0.24, "images_height_A": [-1.83, -1.97, -2.33, -2.44, -2.54], "images_eV": [0.22, 0.25, 0.2, 0.16, 0.18], "images_cell_moment_muB": [0, 0, 0, 0, 0]}, {"minimum_eV": 0.19, "height_A": -2.54, "nearest_neighbours_A": {"S": [2.32, 2.37, 2.37], "Ta": [3.12, 3.13, 3.23]}}], "crosses_this_far_from_the_axis_A": 1.7, "higher_paths_tops_eV": [2.43]}, "structures": {"about": "Cartesian positions in Å, from rev-vdW-DF2, of the guest and of 24 of the sheet's atoms about its way.", "cell": [[13.302, 0.0, 0.0], [-6.651, 11.52, 0.0], [0.0, 0.0, 17.0]], "empty": ["Ta -1.92 1.11 -0.05", "S 0.00 0.00 -0.91", "Ta -3.37 3.79 0.00", "S -1.64 2.89 1.57", "S -1.68 2.93 -1.62", "Ta 0.00 -2.22 -0.06", "S 1.67 -2.86 1.57", "S 1.70 -2.92 -1.63", "Ta 1.93 1.11 -0.06", "S 3.31 -0.02 1.57", "S 3.38 -0.01 -1.63", "Ta 0.00 3.83 -0.02", "S 1.64 2.88 1.57", "S 1.68 2.93 -1.63", "S 0.00 5.74 1.56", "S 0.00 5.75 -1.57", "Ta 3.33 -1.92 -0.02", "Ta 3.36 3.80 0.00", "Ta -4.97 1.02 0.00", "S -3.32 -0.02 1.57", "S -3.37 -0.01 -1.62", "Ta -3.32 -1.92 -0.02", "S -1.67 -2.86 1.57", "S -1.70 -2.92 -1.63"], "landing_from_above": ["Zr -0.01 1.19 2.15", "Ta -1.61 0.92 -0.18", "S 0.00 -0.04 -1.74", "Ta -3.34 3.85 0.02", "S -1.73 2.82 1.60", "S -1.66 2.91 -1.57", "Ta 0.00 -1.93 -0.13", "S 1.61 -2.79 1.53", "S 1.67 -2.90 -1.62", "Ta 1.60 0.91 -0.17", "S 3.18 -0.02 1.53", "S 3.38 0.00 -1.61", "Ta 0.00 3.82 0.03", "S 1.72 2.82 1.60", "S 1.66 2.91 -1.56", "S 0.00 5.72 1.61", "S 0.00 5.75 -1.53", "Ta 3.29 -1.92 -0.04", "Ta 3.34 3.86 0.03", "Ta -4.93 0.95 0.05", "S -3.17 -0.02 1.54", "S -3.38 0.00 -1.62", "Ta -3.29 -1.92 -0.03", "S -1.61 -2.80 1.54", "S -1.67 -2.90 -1.62"], "landing_from_below": ["Zr 0.00 1.85 -2.60", "Ta -1.69 0.98 -0.12", "S 0.00 -0.21 -1.53", "Ta -3.37 3.88 0.06", "S -1.61 2.82 1.48", "S -1.84 2.99 -1.66", "Ta 0.00 -1.99 0.03", "S 1.66 -2.84 1.60", "S 1.64 -2.94 -1.54", "Ta 1.69 0.99 -0.13", "S 3.23 0.01 1.52", "S 3.34 0.00 -1.65", "Ta 0.00 3.87 -0.08", "S 1.61 2.82 1.47", "S 1.84 3.00 -1.66", "S 0.00 5.72 1.54", "S 0.00 5.79 -1.61", "Ta 3.29 -1.90 -0.02", "Ta 3.38 3.88 0.06", "Ta -4.96 0.95 0.00", "S -3.23 0.01 1.52", "S -3.34 -0.01 -1.65", "Ta -3.29 -1.89 -0.02", "S -1.67 -2.83 1.60", "S -1.65 -2.94 -1.54"], "top_of_the_path": ["Zr -0.40 1.15 1.56", "Ta -3.14 1.52 2.14", "S -0.08 0.02 -0.64", "Ta -3.31 3.92 -0.05", "S -1.68 3.33 1.84", "S -1.67 2.69 -1.35", "Ta 0.00 -2.33 -0.26", "S 1.67 -2.84 1.39", "S 1.71 -2.96 -1.82", "Ta 2.03 1.11 -0.63", "S 3.20 -0.01 1.25", "S 3.48 -0.14 -1.96", "Ta -0.08 4.00 -0.19", "S 1.55 2.74 1.29", "S 1.61 3.03 -1.91", "S 0.02 5.81 1.44", "S -0.01 5.80 -1.75", "Ta 3.37 -1.97 -0.23", "Ta 3.33 3.81 -0.16", "Ta -5.19 1.07 -0.12", "S -1.72 0.28 3.52", "S -3.06 0.10 0.24", "Ta -3.37 -2.24 -0.17", "S -1.65 -2.92 1.43", "S -1.71 -2.99 -1.83"]}, "run_times": ["relaxation with rev-vdW-DF2 in our DFT code (3 atoms): 9 s on 8 vCPUs (AMD EPYC).", "starting structures, relaxed by the learned potential PET-MAD-S 1.6 (47 atoms): 53 s on 4 vCPUs (AMD EPYC).", "rev-vdW-DF2 relaxations in our DFT code, with searches for lower electronic states, 33 runs (47 to 48 atoms): 70 to 617 s each on 16 vCPUs (AMD EPYC, Intel Xeon).", "a search for resting places and paths, by the learned potential PET-MAD-S 1.6 (48 atoms): 1,077 s on 8 vCPUs (Intel Xeon).", "rev-vdW-DF2 climbing elastic band in our DFT code, with a search for lower electronic states at its top, 8 runs (48 atoms): 290 to 1,390 s each on 16 vCPUs (AMD EPYC, Intel Xeon).", "single points in our DFT code, with searches for lower electronic states, by rev-vdW-DF2, r²SCAN+rVV10, RPBE, 5 runs (1 to 48 atoms): 58 to 1,844 s each on 16 vCPUs (AMD EPYC, Intel Xeon).", "single points in our DFT code, with searches for lower electronic states, by rev-vdW-DF2 (47 atoms): 155 s on 16 vCPUs (Intel Xeon).", "rev-vdW-DF2 single points of the free atom in our DFT code, from 2 starts of its spin, with searches for lower electronic states (1 atoms): 64 s on 8 vCPUs (AMD EPYC).", "r²SCAN+rVV10 single points of the free atom in our DFT code, from 2 starts of its spin, with searches for lower electronic states (1 atoms): 160 s on 8 vCPUs (Intel Xeon).", "RPBE single points of the free atom in our DFT code, from 2 starts of its spin, with searches for lower electronic states (1 atoms): 135 s on 8 vCPUs (Intel Xeon).", "rev-vdW-DF2 relaxation of the solid metal in our DFT code (2 atoms): 14 s on 8 vCPUs (AMD EPYC)."]}